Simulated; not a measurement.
{"formula": "Cs2LiIrBr6", "space_group": "P-3m1", "property": "band gap", "method": {"name": "HSE06, without phonons or spin–orbit coupling, but for the values that name the coupling", "program": "dft", "known_error": "In our tests on nine compounds of Pd, Pt or Ir without moments, none an oxide, fluoride or chloride, HSE06 missed the measured gap by 0.3 eV on average, either way."}, "notes": ["If this gap lies between the filled and the empty d levels of Ir, excitations within that shell can absorb light far below it.", "The change that spin–orbit coupling makes to the gap is from HSE06 made self-consistent with it."], "structure": {"cell": {"a": 7.444, "c": 6.305}, "sites": [["Cs", "2d", "1/3", "2/3", 0.2507], ["Li", "1a", 0, 0, 0], ["Ir", "1b", 0, 0, 0.5], ["Br", "6i", 0.1594, 0.8406, 0.7286]], "relaxed_in": "r²SCAN+rVV10", "starting_structure": "a calculated one, made by putting other elements into a structure from the Materials Project or the Crystallography Open Database and relaxing it with the learned potential PET-OMat"}, "values": {"band_gap_eV": 3.04, "gap_type": "indirect, but nearly direct", "valence_top_at": "M", "conduction_bottom_at": "L", "least_direct_gap_eV": 3.06, "least_direct_gap_at": "L", "band_gap_with_spin_orbit_eV": 2.92, "gap_type_with_spin_orbit": "direct, or nearly so", "least_direct_gap_with_spin_orbit_eV": 2.92}, "ground_state": {"method": "r²SCAN+rVV10", "program": "dft", "energy_above_hull_meV_per_atom": 0, "band_gap_eV": 1.96, "band_gap_with_spin_orbit_eV": 1.83, "magnetic_order": "none"}, "run_times": {"this_property": ["HSE06 single point with band energies, 2 runs (10 atoms): 8 s (18 k-points, bands at 2 k-points) and 19 s (36 k-points, bands at 3 k-points) on 16 vCPUs (AMD EPYC).", "HSE06+SOC single point with band energies (10 atoms, 18 k-points, bands at 2 k-points): 56 s on 16 vCPUs (AMD EPYC).", "Together these used 22 vCPU-minutes."]}}